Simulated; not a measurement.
{"material": "amorphous SiO₂/largely crystalline HfO₂ with an oxide layer of 75% In and 25% Ti", "family": "dipole layers between amorphous silica and largely crystalline hafnia", "design": {"dopant": "In", "codopant": "Ti", "share": 25}, "added_cations_1e14_per_cm2": {"In": 5.44, "Ti": 1.81}, "method": "Learned potentials made this structure. NEP89 quenched the two films, and PET-MAD relaxed them, and then, with every mass set to 25 u, melted the middle of the stack at 5000 K, held it at 3200 K for 4.5 ps, cooled it to 1400 K in 9 ps and then to 100 K, and relaxed it. r²SCAN at 500 eV (PAW, Γ point, dipole correction) then relaxed it for up to 12 steps, towards 0.12 eV/Å. Atoms tagged 0 stayed where the potentials put them, and those tagged 2 moved as one body. The undoped stacks' and crystalline oxides' values were calculated beforehand in the DFT code, with the same PAW files. A threshold shift is the vacuum step of a blank, which is the same stack with a layer of HfO₂, less this stack's.", "check_against_measurements": "This method missed its check: for six elements, differences between mean shifts were 0.32 V off, where 0.25 was allowed and predicting no change gives 0.44. That supports a large change's direction, and not its size. The other quantities are unchecked. No measured shift was compared for In. Measured with Ti alone, in other stacks: about +0.25 V for 1 nm of its oxide (Maeng et al., Applied Physics Letters 96, 082905, 2010).", "limits": "There is no silicon channel, gate metal or fixed charge, and the layer was put at the interface by hand. The potentials have no explicit long-range electrostatics. PET-MAD's energies favour large dipoles more than r²SCAN's do, so it probably exaggerates differences between layers. The slab's free faces can set its gap. The melt's height is fixed by an assumed volume for each oxide, which the added thickness mostly repeats.", "note": "This is one small glass. Its step scatters from glass to glass by 0.6 to 1.2 V, depending on the layer, so only the mean of many is a prediction. A state's shares are as the DFT code divides it among the atoms, and another division would give other shares.", "zero_of_the_shifts": "The blank only adds HfO₂ to HfO₂, which should shift nothing, yet its vacuum step lies 0.26 ± 0.05 V from that of the stack with no layer, for an unknown cause. So the zero of these shifts is unsure by about that much, and those from the blank were mostly more negative than the measured ones. This layer's mean shift is negative from the blank and positive from the stack with no layer, so the calculation doesn't show which way it moves a threshold.", "threshold_shift_of_all_cells_V": {"mean": -0.043, "standard_error": 0.065, "cells": 127, "mean_from_the_stack_with_no_layer": 0.22}, "r2SCAN": {"vacuum_step_hafnia_less_silica_eV": -0.391, "slab_gap_eV": 2.456, "highest_filled_state_shares": {"O": 0.96, "Si": 0.0, "Hf": 0.04, "In": 0.0, "Ti": 0.0}, "lowest_empty_state_shares": {"O": 0.56, "Si": 0.04, "Hf": 0.06, "In": 0.34, "Ti": 0.01}, "threshold_shift_V": -1.515, "largest_force_left_eV_per_angstrom": 0.082, "dopants": {"In": {"effective_coordination_number": 4.71, "oxygen_bond_angstrom": 2.119, "share_of_its_oxygens_on_Si": 0.43, "share_of_its_oxygens_on_Hf": 0.67}, "Ti": {"effective_coordination_number": 4.36, "oxygen_bond_angstrom": 1.859, "share_of_its_oxygens_on_Si": 0.33, "share_of_its_oxygens_on_Hf": 0.67}}, "Si_O_Si_bridges": 41, "oxygens_on_one_Si": 14, "O_O_bonds": 0}, "structure_from_the_learned_potentials": {"cell_angstrom": [10.5, 10.5, 29.0], "elements": "O O O O O Si O Si O O O O Si O Si O Si O Si O O O O Si O Si Si Si O Si O O O Si O Si Si O Si Si O O Si O O Si O Si O O O O O O O Si Si O O O O Si O O O O O O Si O O Si O Hf O O O O Hf Hf O O Hf O O Hf O O Hf O Hf O O O O O Hf O Hf O O O O O O O Hf O O O Hf Hf Hf O O Hf O Hf Hf O O O Hf Hf Hf O O O O O O Hf Hf Hf O O Hf O O O O O O Hf In In O Ti In O In O O O O In Ti In O O O O O O O", "tags": "000101110101011001100000000101101110000000101101110011000101111110111101122221211211221121212222121122221221211221121212221111222112111211111212111111111111111111111", "positions_angstrom": [[1.98, 3.914, 7.887], [7.871, 2.614, 8.004], [5.545, 5.747, 6.509], [5.564, 8.618, 10.545], [4.013, 0.08, 5.928], [2.369, 2.301, 11.236], [3.901, 5.608, 10.093], [1.077, 4.509, 12.738], [9.98, 6.447, 5.127], [7.873, 0.468, 12.2], [4.756, 4.007, 8.276], [4.08, 0.495, 15.186], [0.583, 4.335, 8.616], [7.317, 9.926, 9.181], [4.202, 8.779, 11.378], [0.914, 9.46, 8.866], [7.845, 2.907, 6.39], [1.112, 3.171, 11.795], [2.188, 10.314, 9.474], [8.814, 4.104, 5.868], [8.344, 1.584, 5.554], [6.611, 7.559, 8.186], [1.002, 4.284, 5.473], [5.262, 9.753, 6.545], [1.362, 9.98, 6.352], [8.335, 0.04, 6.076], [10.143, 5.045, 5.967], [0.432, 9.032, 14.451], [5.351, 8.254, 5.921], [3.646, 5.77, 11.674], [9.927, 10.363, 14.433], [2.798, 0.661, 8.18], [10.125, 5.217, 12.898], [3.655, 9.664, 14.262], [3.5, 2.252, 12.402], [9.176, 7.733, 5.765], [5.084, 4.227, 6.707], [10.095, 8.07, 7.062], [2.203, 3.553, 6.299], [0.196, 9.522, 7.417], [6.27, 3.27, 6.139], [4.989, 9.603, 8.132], [4.794, 3.136, 12.846], [9.394, 0.018, 7.332], [9.574, 0.865, 9.778], [3.272, 4.359, 9.203], [2.123, 1.965, 5.994], [1.16, 3.618, 15.633], [4.592, 8.465, 14.887], [2.16, 5.62, 12.246], [6.756, 10.362, 6.416], [8.835, 9.25, 5.148], [4.157, 7.271, 12.151], [4.152, 9.761, 12.688], [10.26, 2.956, 8.789], [2.582, 0.539, 6.581], [6.294, 7.138, 6.638], [3.065, 9.178, 10.296], [7.734, 7.048, 5.957], [1.493, 2.044, 16.05], [8.191, 2.783, 10.687], [7.728, 2.132, 12.118], [8.527, 2.633, 13.458], [10.022, 3.562, 15.554], [1.869, 0.87, 10.675], [10.331, 5.324, 7.57], [3.195, 2.995, 10.041], [1.53, 4.998, 9.735], [8.883, 2.22, 9.292], [6.144, 2.524, 12.212], [3.7, 4.014, 5.89], [6.148, 8.894, 9.031], [7.248, 10.453, 19.538], [1.831, 7.36, 22.346], [5.328, 0.677, 23.873], [0.08, 0.99, 22.047], [5.327, 3.484, 23.811], [4.872, 3.107, 14.42], [8.831, 2.11, 22.34], [7.088, 2.273, 19.576], [10.423, 6.667, 18.304], [1.828, 0.677, 23.868], [3.568, 2.893, 19.25], [8.376, 5.796, 16.239], [5.332, 8.737, 23.819], [5.332, 7.361, 22.35], [7.521, 4.027, 18.826], [0.947, 10.054, 19.304], [3.581, 10.026, 23.445], [1.618, 4.741, 16.686], [0.082, 10.028, 23.443], [5.135, 9.396, 18.274], [3.58, 0.992, 22.053], [8.831, 5.925, 23.87], [5.326, 5.924, 23.873], [7.084, 8.769, 21.868], [0.123, 1.542, 19.258], [0.08, 6.244, 22.051], [9.045, 7.52, 16.897], [3.692, 7.398, 17.918], [1.829, 5.924, 23.866], [3.58, 6.244, 22.05], [1.827, 3.484, 23.806], [7.08, 6.245, 22.058], [8.738, 7.556, 20.328], [3.574, 3.514, 21.856], [0.078, 4.773, 23.435], [5.324, 7.411, 20.257], [0.08, 8.764, 21.865], [4.868, 4.81, 18.656], [6.671, 5.122, 17.469], [3.576, 4.774, 23.437], [5.329, 2.11, 22.344], [2.504, 9.725, 16.961], [7.392, 8.838, 16.123], [7.082, 10.027, 23.449], [5.182, 2.263, 20.2], [1.829, 2.109, 22.337], [7.036, 8.518, 19.75], [1.834, 8.735, 23.814], [8.829, 3.486, 23.809], [0.075, 3.515, 21.852], [5.38, 8.044, 16.804], [3.806, 6.267, 19.528], [0.032, 8.302, 19.696], [9.588, 1.084, 17.48], [7.078, 3.518, 21.858], [7.08, 0.995, 22.059], [8.832, 8.736, 23.822], [6.515, 1.687, 17.753], [5.591, 6.221, 15.876], [7.078, 4.775, 23.442], [5.703, 2.174, 15.927], [3.067, 9.361, 18.795], [9.024, 8.926, 18.349], [8.835, 0.678, 23.87], [8.986, 6.952, 12.512], [1.846, 2.208, 20.152], [7.385, 8.112, 13.284], [7.435, 5.623, 13.158], [8.965, 1.894, 20.23], [3.589, 8.768, 21.863], [0.083, 3.454, 18.506], [8.832, 7.363, 22.351], [7.763, 0.006, 17.482], [5.823, 6.744, 13.871], [4.024, 2.562, 17.088], [0.863, 4.983, 18.335], [8.369, 4.44, 14.549], [6.889, 7.154, 18.049], [7.77, 9.906, 14.071], [1.68, 3.998, 14.169], [0.008, 8.209, 15.778], [10.389, 8.173, 13.203], [6.921, 3.716, 15.995], [9.506, 1.6, 15.46], [2.921, 1.002, 16.682], [8.731, 9.76, 10.57], [2.368, 4.763, 19.384], [4.646, 4.765, 12.486], [2.026, 9.43, 14.28], [7.377, 0.942, 15.383], [3.203, 0.912, 18.573], [2.034, 7.644, 19.981], [8.938, 7.77, 10.806]]}, "structure_after_r2SCAN": {"cell_angstrom": [10.5, 10.5, 29.0], "elements": "O O O O O Si O Si O O O O Si O Si O Si O Si O O O O Si O Si Si Si O Si O O O Si O Si Si O Si Si O O Si O O Si O Si O O O O O O O Si Si O O O O Si O O O O O O Si O O Si O Hf O O O O Hf Hf O O Hf O O Hf O O Hf O Hf O O O O O Hf O Hf O O O O O O O Hf O O O Hf Hf Hf O O Hf O Hf Hf O O O Hf Hf Hf O O O O O O Hf Hf Hf O O Hf O O O O O O Hf In In O Ti In O In O O O O In Ti In O O O O O O O", "tags": "000101110101011001100000000101101110000000101101110011000101111110111101122221211211221121212222121122221221211221121212221111222112111211111212111111111111111111111", "positions_angstrom": [[1.98, 3.914, 7.887], [7.871, 2.614, 8.004], [5.545, 5.747, 6.509], [5.597, 8.603, 10.518], [4.013, 0.08, 5.928], [2.384, 2.285, 11.225], [3.899, 5.624, 10.04], [1.109, 4.523, 12.667], [9.98, 6.447, 5.127], [7.871, 0.44, 12.14], [4.756, 4.007, 8.276], [4.176, 0.462, 15.091], [0.583, 4.335, 8.616], [7.328, 9.945, 9.148], [4.232, 8.76, 11.336], [0.914, 9.46, 8.866], [7.845, 2.907, 6.39], [1.124, 3.158, 11.763], [2.198, 10.3, 9.471], [8.814, 4.104, 5.868], [8.344, 1.584, 5.554], [6.611, 7.559, 8.186], [1.002, 4.284, 5.473], [5.262, 9.753, 6.545], [1.362, 9.98, 6.352], [8.335, 0.04, 6.076], [10.143, 5.045, 5.967], [0.511, 8.994, 14.32], [5.351, 8.254, 5.921], [3.667, 5.767, 11.626], [10.03, 10.339, 14.318], [2.798, 0.661, 8.18], [10.149, 5.202, 12.822], [3.732, 9.634, 14.19], [3.504, 2.221, 12.395], [9.176, 7.733, 5.765], [5.084, 4.227, 6.707], [10.095, 8.07, 7.062], [2.203, 3.553, 6.299], [0.196, 9.522, 7.417], [6.27, 3.27, 6.139], [4.989, 9.603, 8.132], [4.814, 3.103, 12.796], [9.394, 0.018, 7.332], [9.593, 0.851, 9.75], [3.276, 4.354, 9.194], [2.123, 1.965, 5.994], [1.247, 3.617, 15.53], [4.673, 8.436, 14.805], [2.172, 5.644, 12.167], [6.756, 10.362, 6.416], [8.835, 9.25, 5.148], [4.189, 7.258, 12.103], [4.218, 9.758, 12.623], [10.26, 2.956, 8.789], [2.582, 0.539, 6.581], [6.294, 7.138, 6.638], [3.082, 9.154, 10.262], [7.734, 7.048, 5.957], [1.606, 2.041, 15.901], [8.192, 2.763, 10.651], [7.719, 2.099, 12.066], [8.521, 2.61, 13.39], [10.11, 3.54, 15.44], [1.884, 0.854, 10.668], [10.331, 5.324, 7.57], [3.208, 2.996, 10.039], [1.518, 5.0, 9.729], [8.89, 2.206, 9.277], [6.132, 2.48, 12.112], [3.7, 4.014, 5.89], [6.165, 8.904, 9.016], [7.348, 10.395, 19.447], [1.941, 7.278, 22.23], [5.438, 0.595, 23.758], [0.19, 0.908, 21.931], [5.437, 3.402, 23.696], [4.972, 3.074, 14.361], [8.941, 2.028, 22.225], [7.212, 2.271, 19.496], [10.519, 6.61, 18.183], [1.938, 0.595, 23.753], [3.675, 2.834, 19.162], [8.464, 5.778, 16.119], [5.442, 8.655, 23.704], [5.441, 7.279, 22.234], [7.653, 4.019, 18.738], [1.061, 9.968, 19.208], [3.691, 9.943, 23.329], [1.722, 4.72, 16.594], [0.192, 9.945, 23.327], [5.212, 9.387, 18.152], [3.69, 0.909, 21.938], [8.941, 5.842, 23.755], [5.436, 5.841, 23.757], [7.194, 8.687, 21.752], [0.257, 1.473, 19.167], [0.19, 6.161, 21.935], [9.151, 7.476, 16.798], [3.805, 7.362, 17.834], [1.939, 5.841, 23.751], [3.69, 6.162, 21.935], [1.937, 3.402, 23.69], [7.19, 6.163, 21.942], [8.84, 7.476, 20.212], [3.684, 3.431, 21.74], [0.188, 4.691, 23.32], [5.436, 7.342, 20.138], [0.19, 8.682, 21.749], [4.976, 4.764, 18.564], [6.76, 5.092, 17.397], [3.686, 4.692, 23.321], [5.439, 2.027, 22.228], [2.597, 9.692, 16.828], [7.505, 8.811, 16.034], [7.192, 9.945, 23.333], [5.29, 2.2, 20.083], [1.939, 2.027, 22.222], [7.145, 8.463, 19.654], [1.943, 8.653, 23.699], [8.939, 3.403, 23.694], [0.185, 3.433, 21.737], [5.494, 8.025, 16.717], [3.903, 6.218, 19.432], [0.134, 8.218, 19.598], [9.762, 1.008, 17.379], [7.188, 3.436, 21.742], [7.19, 0.912, 21.944], [8.942, 8.654, 23.707], [6.682, 1.68, 17.674], [5.662, 6.196, 15.805], [7.188, 4.692, 23.326], [5.829, 2.122, 15.855], [3.138, 9.305, 18.665], [9.149, 8.877, 18.258], [8.945, 0.596, 23.755], [9.017, 6.935, 12.403], [1.961, 2.147, 20.058], [7.462, 8.088, 13.21], [7.472, 5.599, 13.064], [9.085, 1.819, 20.105], [3.699, 8.685, 21.748], [0.218, 3.378, 18.386], [8.941, 7.281, 22.235], [7.911, -0.027, 17.421], [5.893, 6.72, 13.806], [4.158, 2.494, 17.016], [0.971, 4.927, 18.245], [8.427, 4.416, 14.459], [7.006, 7.123, 17.945], [7.863, 9.876, 14.015], [1.762, 4.048, 14.081], [0.087, 8.149, 15.634], [10.442, 8.162, 13.06], [6.993, 3.698, 15.928], [9.645, 1.565, 15.382], [3.012, 0.979, 16.581], [8.748, 9.738, 10.531], [2.48, 4.695, 19.272], [4.643, 4.725, 12.418], [2.107, 9.38, 14.17], [7.505, 0.921, 15.326], [3.263, 0.862, 18.463], [2.128, 7.549, 19.871], [8.955, 7.735, 10.689]]}, "run_times": ["melt and quench of 2 cells with the learned potential PET-MAD, 64 runs (165 atoms): 2,012 to 5,506 s each on 4 vCPUs (AMD EPYC, Intel Xeon).", "r²SCAN relaxation, 127 runs (165 atoms): 102 to 1,129 s each on 16 vCPUs (AMD EPYC, Intel Xeon).", "HSE06 single point, 4 runs (165 atoms): 474 to 1,427 s each on 16 vCPUs (AMD EPYC, Intel Xeon)."]}